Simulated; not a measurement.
{"material": "TiNi₃ on Ge(111)", "family": "metallic compounds on silicon and germanium", "design": {"semiconductor": "Ge", "face": "(111)", "contact": "TiNi3"}, "name": "TiNi₃ on Ge(111)", "semiconductor": "Ge", "semiconductor_face": "(111)", "contact": "TiNi3", "contact_structure": "relaxed from COD 1010452", "contact_space_group": "P6_3/mmc", "spin": "none, so any magnetic order is left out", "terminating_element": null, "segregated_element": null, "method": "Periodic cells of alternating semiconductor and contact, each with two interfaces and its own orientation of the contact, which takes the strain. The learned potential PET-MAD chose each cell's endings and arrangement. Our DFT code then relaxed all but the semiconductor's middle in r²SCAN (PAW, 480 eV). A barrier joins r²SCAN's Fermi level to the bulk's HSE06 band edges through the electrostatic potential in that middle, with spin–orbit coupling in the valence edge. It and the interface energy are means of the cell's two interfaces. The interface energy is against the bulk semiconductor and the strained contact, whose strain energy is the learned potential's, at the chemical potentials given, which are in the middle of any range that is left free, and against the pure element for any added atoms. That with no reservoir has each cell at the potentials that favour it least, of those that the two crystals allow. A relaxation has settled once its forces are under 0.12 eV/Å and the next step promises under 0.03 eV, or once they are under 0.35 eV/Å and two steps have gained under 0.03 eV.", "check_against_measurements": {"summary": "This method failed its comparison with measurements on such contacts. Against published barriers of 12 compound contacts on Si and Ge, half of them sputtered nitrides and most with one reading, it was 0.30 eV off (root mean square). The difference between two contacts was 0.36 eV off, which is worse than the 0.26 eV of predicting none, and had the right sign in only 7 of 18 pairs that differ by 0.2 eV or more. Three of the nitrides, including the worst miss, had an amorphous layer at the interface, which the calculation lacks, but it fails without them too. SiGe and interface energies are unchecked. So these values are this method's, and aren't known to be a real contact's.", "properties": {}}, "known_limit": "In the comparison with measurements, six of the seven contacts on Ge whose electron barriers were calculated under 0.35 eV measure 0.49 to 0.60 eV. So a low calculated electron barrier on Ge, or a high one for holes, is probably not a real contact's.", "notes": ["every interface is clean and at 0 K; the search lets the outer 3 to 4 Å of each crystal mix, which for a reactive metal can take up most or all of the contact, as that may be only 11 Å thick", "the search is short and can miss the lowest arrangement, and the barriers have no image lowering or band bending", "the k-mesh is shifted to leave out the zone's centre, so states at a band's very edge aren't sampled; a negative barrier means that the Fermi level lies in the band, and its size is rough", "VASP supplied the band edges' small steps from the k-mesh to the true extrema, and the spin–orbit shift"], "caution": "Some of these results are doubtful; see the notes after them.", "electron_barrier_eV": 0.59, "hole_barrier_eV": 0.07, "hse06_band_gap_eV": 0.65, "interface_energy_J_per_m2": 0.93, "interface_energy_with_no_reservoir_J_per_m2": 0.93, "values_are": "means over the cells", "cells_without_a_result": 0, "barrier_standard_error_eV": 0.14, "barrier_standard_error_is": "from the 0.14 eV by which such a contact's cells usually scatter", "chemical_potentials_against_the_elements_eV": {"Ge": 0.0, "Ti": -0.94, "Ni": -0.31}, "cells": [{"contact_face": "(0001)", "contact_strains_percent": [5.1, 5.1], "area_angstrom2": 97.6, "formula": "Ge106Ni108Ti36", "electron_barrier_eV": 0.59, "hole_barrier_eV": 0.07, "interface_energy_J_per_m2": 0.93, "k_mesh": [4, 4, 1], "largest_force_eV_per_angstrom": 0.076, "relaxation_settled": true, "thickest_mixed_layer_angstrom": 2.0, "contact_atoms": 144, "contact_atoms_over_3.6_angstrom_from_the_semiconductors": 104, "structure_from_the_learned_potential": {"lattice_angstrom": [[-2.007, 10.427, 0.0], [-8.027, -6.951, 0.0], [0.97, 6.592, 42.073]], "species": ["Ni", "Ni", "Ni", "Ni", "Ni", "Ni", "Ni", "Ni", "Ni", "Ti", "Ni", "Ni", "Ni", "Ti", "Ti", "Ti", "Ti", "Ti", "Ti", "Ti", "Ni", "Ni", "Ni", "Ni", "Ni", "Ni", "Ni", "Ni", "Ge", "Ni", "Ni", "Ni", "Ge", "Ge", "Ge", "Ge", "Ge", "Ge", "Ge", "Ge", "Ni", "Ge", "Ge", "Ge", "Ge", "Ge", "Ge", "Ge", "Ge", "Ge", "Ge", "Ge", "Ge", "Ge", "Ge", "Ge", "Ge", "Ge", "Ge", "Ge", "Ge", "Ge", "Ge", "Ge", "Ge", "Ge", "Ge", "Ge", "Ge", "Ge", "Ge", "Ge", "Ge", "Ge", "Ge", "Ge", "Ge", "Ge", "Ge", "Ge", "Ge", "Ge", "Ge", "Ge", "Ge", "Ge", "Ge", "Ge", "Ge", "Ge", "Ge", "Ge", "Ge", "Ge", "Ge", "Ge", "Ge", "Ge", "Ge", "Ge", "Ge", "Ge", "Ge", "Ge", "Ge", "Ge", "Ge", "Ge", "Ge", "Ge", "Ge", "Ge", "Ge", "Ge", "Ge", "Ge", "Ge", "Ge", "Ge", "Ge", "Ge", "Ge", "Ge", "Ge", "Ge", "Ge", "Ge", "Ge", "Ge", "Ni", "Ge", "Ge", "Ge", "Ge", "Ge", "Ge", "Ge", "Ge", "Ni", "Ni", "Ni", "Ni", "Ge", "Ni", "Ni", "Ni", "Ni", "Ni", "Ni", "Ni", "Ti", "Ti", "Ti", "Ti", "Ti", "Ti", "Ti", "Ni", "Ni", "Ni", "Ti", "Ni", "Ni", "Ni", "Ni", "Ni", "Ni", "Ni", "Ni", "Ni", "Ti", "Ti", "Ti", "Ti", "Ni", "Ni", "Ni", "Ni", "Ni", "Ni", "Ni", "Ni", "Ni", "Ni", "Ni", "Ni", "Ni", "Ni", "Ni", "Ni", "Ni", "Ni", "Ni", "Ni", "Ni", "Ni", "Ni", "Ni", "Ti", "Ti", "Ti", "Ti", "Ni", "Ni", "Ni", "Ni", "Ti", "Ti", "Ti", "Ti", "Ni", "Ni", "Ni", "Ni", "Ni", "Ni", "Ni", "Ni", "Ni", "Ni", "Ni", "Ni", "Ni", "Ni", "Ni", "Ni", "Ni", "Ni", "Ni", "Ni", "Ti", "Ti", "Ti", "Ti", "Ti", "Ti", "Ti", "Ti", "Ni", "Ni", "Ni", "Ni", "Ni", "Ni", "Ni", "Ni", "Ni", "Ni", "Ni", "Ni"], "cartesian_positions_angstrom": [[-4.219, 4.915, -15.094], [-6.563, 5.702, -15.099], [-3.298, -0.298, -15.097], [-8.188, 1.477, -15.083], [-1.155, 1.572, -15.082], [-2.119, 6.777, -15.065], [-5.155, -1.908, -15.068], [-6.161, 3.243, -15.068], [-1.602, 4.035, -15.046], [-8.622, 4.134, -15.054], [-7.348, -3.752, -15.048], [-5.653, 0.54, -15.05], [-2.599, 9.231, -15.05], [-4.662, 7.574, -15.022], [-3.669, 2.345, -15.003], [-7.676, -1.144, -14.983], [-5.725, -3.515, -13.337], [-1.756, 0.058, -13.294], [-2.627, 5.25, -13.22], [-6.611, 1.729, -13.124], [-5.103, 6.068, -13.121], [-4.708, 3.543, -13.075], [-4.197, 0.798, -13.053], [-7.736, -5.298, -13.078], [-8.664, 0.023, -13.046], [-7.098, 4.422, -13.024], [-2.164, 2.628, -13.003], [-3.698, -1.746, -13.014], [-9.222, 2.383, -12.979], [-6.129, -0.856, -12.965], [-3.163, 7.8, -12.977], [-8.212, -2.544, -12.776], [-3.855, 2.234, -11.27], [-6.413, 6.005, -11.192], [-7.635, -0.74, -11.14], [-2.142, -1.457, -11.132], [-3.75, 6.381, -11.077], [-4.558, -0.514, -11.045], [-0.232, 0.301, -11.04], [-7.616, -4.111, -11.068], [-5.919, -2.529, -11.016], [-6.23, 3.39, -11.013], [-1.94, 4.025, -10.966], [-6.02, -3.371, -8.755], [-7.993, -0.056, -8.716], [-3.996, 6.904, -8.64], [-4.034, -0.007, -8.652], [-9.979, 3.485, -8.607], [-6.057, 3.465, -8.569], [-1.971, 3.544, -8.547], [-1.969, 8.078, -7.846], [-1.999, 1.171, -7.836], [-8.016, 4.732, -7.803], [-3.998, -2.317, -7.787], [-6.036, 1.134, -7.792], [-4.03, 4.61, -7.755], [-7.984, -2.292, -7.729], [-8.027, -2.317, -5.325], [-2.007, 8.11, -5.325], [-6.02, 1.158, -5.325], [-8.027, 4.634, -5.325], [-2.007, 1.158, -5.325], [-4.013, 4.634, -5.325], [-4.013, -2.317, -5.325], [-6.02, -1.158, -4.506], [-8.027, 2.317, -4.506], [-4.013, 2.317, -4.506], [-6.02, 5.793, -4.506], [-8.027, -4.634, -4.506], [-2.007, 5.793, -4.506], [-2.007, -1.158, -4.506], [-6.02, -1.158, -2.048], [-8.027, 2.317, -2.048], [-4.013, 2.317, -2.048], [-6.02, 5.793, -2.048], [-8.027, -4.634, -2.048], [-2.007, 5.793, -2.048], [-2.007, -1.158, -2.048], [-4.013, 0.0, -1.229], [-6.02, 3.476, -1.229], [-2.007, 3.476, -1.229], [-4.013, 6.951, -1.229], [-6.02, -3.476, -1.229], [-8.027, 0.0, -1.229], [-2.007, 10.427, -1.229], [-4.013, 0.0, 1.229], [-6.02, 3.476, 1.229], [-2.007, 3.476, 1.229], [-4.013, 6.951, 1.229], [-6.02, -3.476, 1.229], [-8.027, 0.0, 1.229], [0.0, 0.0, 1.229], [-2.007, 1.158, 2.048], [-4.013, 4.634, 2.048], [-8.027, -2.317, 2.048], [-2.007, 8.11, 2.048], [-4.013, -2.317, 2.048], [-6.02, 1.158, 2.048], [-8.027, 4.634, 2.048], [-2.007, 1.158, 4.506], [-4.013, 4.634, 4.506], [-8.027, -2.317, 4.506], [-2.007, 8.11, 4.506], [-4.013, -2.317, 4.506], [-6.02, 1.158, 4.506], [-8.027, 4.634, 4.506], [-8.027, -4.634, 5.325], [-2.007, 5.793, 5.325], [-6.02, -1.158, 5.325], [-8.027, 2.317, 5.325], [-2.007, -1.158, 5.325], [-4.013, 2.317, 5.325], [-6.02, 5.793, 5.325], [-2.075, -1.14, 7.736], [-2.029, 5.815, 7.765], [-8.088, 2.237, 7.778], [-6.032, -1.192, 7.782], [-8.04, -4.593, 7.808], [-6.063, 5.784, 7.814], [-3.991, 2.315, 7.854], [-0.062, 0.002, 8.526], [-6.086, 3.418, 8.542], [-4.059, 6.989, 8.594], [-1.978, 3.549, 8.709], [-8.046, -0.071, 8.71], [-4.046, -0.002, 8.741], [-6.044, -3.495, 8.781], [-1.406, 4.538, 10.964], [-0.149, -0.064, 10.987], [-7.8, -0.629, 10.988], [-6.138, 3.166, 11.001], [-4.372, 7.288, 11.046], [-8.021, 5.03, 11.075], [-5.712, 0.537, 11.088], [-3.088, -0.492, 11.075], [-4.079, 4.702, 11.163], [-1.607, 7.857, 11.182], [-6.356, -2.587, 11.189], [-8.164, -2.947, 12.882], [-4.223, 0.481, 12.961], [-1.642, -0.182, 12.948], [-6.78, 1.42, 13.014], [-2.101, 2.411, 13.002], [-5.174, 5.821, 12.987], [-5.651, -3.879, 12.977], [-6.229, -1.112, 13.01], [-2.685, 4.81, 13.05], [-7.128, 4.02, 13.049], [-9.244, 2.321, 13.072], [-3.136, 7.541, 13.051], [-3.745, -2.09, 13.175], [-7.637, -5.536, 13.229], [-4.719, 3.079, 13.274], [-8.747, -0.362, 13.348], [-3.686, 6.044, 14.998], [-6.69, -2.656, 14.998], [-7.723, 2.587, 15.026], [-2.126, -1.733, 15.016], [-4.227, -3.598, 15.04], [-4.769, -0.862, 15.045], [-2.734, 0.761, 15.061], [-5.245, 1.567, 15.061], [-5.737, 4.383, 15.062], [-0.226, -0.092, 15.076], [-0.705, 2.614, 15.083], [-6.09, -5.238, 15.069], [-1.213, 5.025, 15.08], [-7.116, -0.02, 15.081], [-1.776, 7.897, 15.092], [-3.128, 3.418, 15.106], [-4.709, 3.134, 17.078], [-8.725, -0.334, 17.067], [-3.697, -2.07, 17.059], [-7.705, -5.543, 17.086], [-5.19, 5.758, 17.047], [-9.212, 2.288, 17.064], [-4.201, 0.526, 17.057], [-8.19, -2.937, 17.054], [-2.187, 2.257, 17.061], [-6.214, -1.216, 17.049], [-3.214, 7.489, 17.045], [-7.2, 4.01, 17.06], [-2.702, 4.885, 17.054], [-6.717, 1.41, 17.06], [-1.702, -0.33, 17.056], [-5.705, -3.795, 17.047], [-4.657, 7.143, 19.044], [-8.662, 3.666, 19.05], [-3.65, 1.921, 19.044], [-7.667, -1.544, 19.044], [-4.177, 4.664, 19.043], [-8.194, 1.185, 19.046], [-3.176, -0.556, 19.047], [-7.181, -4.021, 19.047], [-2.273, 6.318, 19.041], [-6.285, 2.837, 19.049], [-1.266, 1.097, 19.049], [-5.278, -2.371, 19.043], [-1.692, 3.723, 19.04], [-5.712, 0.246, 19.048], [-2.694, 8.931, 19.046], [-6.705, 5.465, 19.041], [-2.696, 4.88, 21.034], [-6.713, 1.405, 21.039], [-1.694, -0.333, 21.034], [-5.707, -3.806, 21.036], [-4.704, 3.14, 21.034], [-8.721, -0.334, 21.038], [-3.703, -2.072, 21.038], [-7.713, -5.546, 21.036], [-2.194, 2.275, 21.033], [-6.214, -1.203, 21.037], [-3.199, 7.484, 21.037], [-7.21, 4.012, 21.039], [-5.202, 5.747, 21.037], [-9.217, 2.275, 21.039], [-4.202, 0.537, 21.037], [-8.213, -2.935, 21.036], [-3.133, 3.444, 23.024], [-7.144, -0.027, 23.03], [-2.118, -1.765, 23.019], [-6.132, -5.241, 23.027], [-1.22, 5.1, 23.028], [-5.233, 1.629, 23.028], [-0.214, -0.112, 23.024], [-4.23, -3.6, 23.023], [-0.738, 2.627, 23.022], [-4.762, -0.851, 23.022], [-1.745, 7.835, 23.032], [-5.754, 4.35, 23.031], [-3.703, 6.042, 23.036], [-7.717, 2.573, 23.033], [-2.69, 0.831, 23.025], [-6.707, -2.647, 23.038], [-4.713, 3.13, 25.016], [-8.726, -0.334, 25.0], [-3.698, -2.079, 24.975], [-7.707, -5.546, 24.996], [-5.225, 5.741, 25.024], [-9.236, 2.28, 25.022], [-4.208, 0.527, 25.005], [-8.219, -2.936, 25.024], [-2.181, 2.282, 25.008], [-6.214, -1.191, 25.025], [-3.212, 7.501, 25.02], [-7.21, 4.029, 25.027], [-2.702, 4.858, 25.012], [-6.713, 1.395, 25.021], [-1.691, -0.348, 25.014], [-5.697, -3.818, 25.028]]}, "structure_relaxed_in_r2scan": {"lattice_angstrom": [[-2.007, 10.427, 0.0], [-8.027, -6.951, 0.0], [0.973, 6.581, 42.064]], "species": ["Ni", "Ni", "Ni", "Ni", "Ni", "Ni", "Ni", "Ni", "Ni", "Ti", "Ni", "Ni", "Ni", "Ti", "Ti", "Ti", "Ti", "Ti", "Ti", "Ti", "Ni", "Ni", "Ni", "Ni", "Ni", "Ni", "Ni", "Ni", "Ge", "Ni", "Ni", "Ni", "Ge", "Ge", "Ge", "Ge", "Ge", "Ge", "Ge", "Ge", "Ni", "Ge", "Ge", "Ge", "Ge", "Ge", "Ge", "Ge", "Ge", "Ge", "Ge", "Ge", "Ge", "Ge", "Ge", "Ge", "Ge", "Ge", "Ge", "Ge", "Ge", "Ge", "Ge", "Ge", "Ge", "Ge", "Ge", "Ge", "Ge", "Ge", "Ge", "Ge", "Ge", "Ge", "Ge", "Ge", "Ge", "Ge", "Ge", "Ge", "Ge", "Ge", "Ge", "Ge", "Ge", "Ge", "Ge", "Ge", "Ge", "Ge", "Ge", "Ge", "Ge", "Ge", "Ge", "Ge", "Ge", "Ge", "Ge", "Ge", "Ge", "Ge", "Ge", "Ge", "Ge", "Ge", "Ge", "Ge", "Ge", "Ge", "Ge", "Ge", "Ge", "Ge", "Ge", "Ge", "Ge", "Ge", "Ge", "Ge", "Ge", "Ge", "Ge", "Ge", "Ge", "Ge", "Ge", "Ge", "Ge", "Ni", "Ge", "Ge", "Ge", "Ge", "Ge", "Ge", "Ge", "Ge", "Ni", "Ni", "Ni", "Ni", "Ge", "Ni", "Ni", "Ni", "Ni", "Ni", "Ni", "Ni", "Ti", "Ti", "Ti", "Ti", "Ti", "Ti", "Ti", "Ni", "Ni", "Ni", "Ti", "Ni", "Ni", "Ni", "Ni", "Ni", "Ni", "Ni", "Ni", "Ni", "Ti", "Ti", "Ti", "Ti", "Ni", "Ni", "Ni", "Ni", "Ni", "Ni", "Ni", "Ni", "Ni", "Ni", "Ni", "Ni", "Ni", "Ni", "Ni", "Ni", "Ni", "Ni", "Ni", "Ni", "Ni", "Ni", "Ni", "Ni", "Ti", "Ti", "Ti", "Ti", "Ni", "Ni", "Ni", "Ni", "Ti", "Ti", "Ti", "Ti", "Ni", "Ni", "Ni", "Ni", "Ni", "Ni", "Ni", "Ni", "Ni", "Ni", "Ni", "Ni", "Ni", "Ni", "Ni", "Ni", "Ni", "Ni", "Ni", "Ni", "Ti", "Ti", "Ti", "Ti", "Ti", "Ti", "Ti", "Ti", "Ni", "Ni", "Ni", "Ni", "Ni", "Ni", "Ni", "Ni", "Ni", "Ni", "Ni", "Ni"], "cartesian_positions_angstrom": [[-4.203, 4.926, -15.078], [-6.554, 5.708, -15.077], [-3.285, -0.287, -15.08], [-8.196, 1.474, -15.062], [-1.162, 1.577, -15.064], [-2.121, 6.774, -15.039], [-5.144, -1.912, -15.048], [-6.173, 3.231, -15.054], [-1.612, 4.048, -15.031], [-8.634, 4.131, -15.024], [-7.342, -3.743, -15.035], [-5.659, 0.555, -15.041], [-2.597, 9.238, -15.022], [-4.663, 7.582, -14.986], [-3.675, 2.352, -14.986], [-7.667, -1.15, -14.953], [-5.723, -3.501, -13.309], [-1.778, 0.084, -13.255], [-2.626, 5.239, -13.178], [-6.62, 1.739, -13.064], [-5.101, 6.07, -13.1], [-4.702, 3.54, -13.067], [-4.193, 0.836, -13.042], [-7.748, -5.241, -13.076], [-8.653, 0.01, -13.023], [-7.097, 4.426, -13.05], [-2.188, 2.648, -12.988], [-3.701, -1.73, -12.969], [-9.247, 2.319, -12.934], [-6.136, -0.85, -12.993], [-3.182, 7.784, -12.962], [-8.206, -2.517, -12.774], [-3.838, 2.263, -11.201], [-6.423, 5.983, -11.177], [-7.59, -0.732, -11.108], [-2.148, -1.437, -11.094], [-3.733, 6.37, -11.05], [-4.606, -0.454, -11.056], [-0.282, 0.38, -11.086], [-7.589, -4.057, -11.027], [-5.878, -2.498, -11.016], [-6.236, 3.395, -11.024], [-1.913, 4.058, -10.942], [-6.039, -3.389, -8.73], [-7.999, -0.067, -8.693], [-4.017, 6.878, -8.617], [-4.022, -0.009, -8.659], [-9.98, 3.474, -8.647], [-6.054, 3.458, -8.565], [-1.982, 3.528, -8.535], [-1.982, 8.071, -7.86], [-1.988, 1.155, -7.846], [-8.02, 4.713, -7.808], [-4.001, -2.321, -7.797], [-6.029, 1.125, -7.796], [-4.033, 4.592, -7.747], [-7.998, -2.309, -7.72], [-8.027, -2.317, -5.325], [-2.007, 8.11, -5.325], [-6.02, 1.158, -5.325], [-8.027, 4.634, -5.325], [-2.007, 1.158, -5.325], [-4.013, 4.634, -5.325], [-4.013, -2.317, -5.325], [-6.02, -1.158, -4.506], [-8.027, 2.317, -4.506], [-4.013, 2.317, -4.506], [-6.02, 5.793, -4.506], [-8.027, -4.634, -4.506], [-2.007, 5.793, -4.506], [-2.007, -1.158, -4.506], [-6.02, -1.158, -2.048], [-8.027, 2.317, -2.048], [-4.013, 2.317, -2.048], [-6.02, 5.793, -2.048], [-8.027, -4.634, -2.048], [-2.007, 5.793, -2.048], [-2.007, -1.158, -2.048], [-4.013, 0.0, -1.229], [-6.02, 3.476, -1.229], [-2.007, 3.476, -1.229], [-4.013, 6.951, -1.229], [-6.02, -3.476, -1.229], [-8.027, 0.0, -1.229], [-2.007, 10.427, -1.229], [-4.013, 0.0, 1.229], [-6.02, 3.476, 1.229], [-2.007, 3.476, 1.229], [-4.013, 6.951, 1.229], [-6.02, -3.476, 1.229], [-8.027, 0.0, 1.229], [0.0, 0.0, 1.229], [-2.007, 1.158, 2.048], [-4.013, 4.634, 2.048], [-8.027, -2.317, 2.048], [-2.007, 8.11, 2.048], [-4.013, -2.317, 2.048], [-6.02, 1.158, 2.048], [-8.027, 4.634, 2.048], [-2.007, 1.158, 4.506], [-4.013, 4.634, 4.506], [-8.027, -2.317, 4.506], [-2.007, 8.11, 4.506], [-4.013, -2.317, 4.506], [-6.02, 1.158, 4.506], [-8.027, 4.634, 4.506], [-8.027, -4.634, 5.325], [-2.007, 5.793, 5.325], [-6.02, -1.158, 5.325], [-8.027, 2.317, 5.325], [-2.007, -1.158, 5.325], [-4.013, 2.317, 5.325], [-6.02, 5.793, 5.325], [-2.055, -1.141, 7.729], [-2.002, 5.832, 7.773], [-8.073, 2.261, 7.782], [-6.015, -1.199, 7.79], [-8.047, -4.591, 7.795], [-6.044, 5.8, 7.828], [-3.99, 2.339, 7.857], [-0.053, 0.016, 8.525], [-6.074, 3.438, 8.572], [-4.021, 6.999, 8.6], [-1.974, 3.562, 8.708], [-8.017, -0.044, 8.695], [-4.017, 0.006, 8.705], [-6.048, -3.524, 8.774], [-1.365, 4.539, 10.977], [-0.191, -0.033, 10.987], [-7.791, -0.595, 10.972], [-6.115, 3.101, 11.032], [-4.414, 7.239, 11.058], [-8.028, 5.061, 11.016], [-5.701, 0.48, 11.064], [-3.137, -0.541, 11.052], [-4.061, 4.63, 11.124], [-1.542, 7.923, 11.196], [-6.414, -2.578, 11.193], [-8.189, -2.987, 12.927], [-4.232, 0.446, 12.977], [-1.678, -0.146, 12.939], [-6.787, 1.426, 13.0], [-2.086, 2.398, 12.973], [-5.159, 5.813, 12.988], [-5.679, -3.881, 12.98], [-6.257, -1.101, 13.024], [-2.675, 4.76, 13.046], [-7.121, 4.031, 13.025], [-9.237, 2.36, 13.103], [-3.136, 7.568, 13.026], [-3.776, -2.1, 13.11], [-7.622, -5.539, 13.196], [-4.714, 3.071, 13.268], [-8.77, -0.374, 13.332], [-3.693, 6.057, 14.965], [-6.702, -2.646, 14.979], [-7.711, 2.588, 15.01], [-2.155, -1.734, 14.999], [-4.227, -3.593, 15.023], [-4.758, -0.892, 15.036], [-2.745, 0.762, 15.046], [-5.25, 1.544, 15.045], [-5.73, 4.381, 15.055], [-0.241, -0.071, 15.069], [-0.712, 2.599, 15.081], [-6.09, -5.242, 15.055], [-1.221, 5.012, 15.073], [-7.138, -0.017, 15.074], [-1.796, 7.913, 15.071], [-3.126, 3.409, 15.104], [-4.712, 3.129, 17.072], [-8.732, -0.334, 17.056], [-3.7, -2.076, 17.057], [-7.703, -5.546, 17.081], [-5.193, 5.755, 17.034], [-9.221, 2.286, 17.051], [-4.211, 0.522, 17.048], [-8.198, -2.939, 17.047], [-2.187, 2.264, 17.057], [-6.219, -1.208, 17.037], [-3.215, 7.494, 17.028], [-7.199, 4.01, 17.053], [-2.708, 4.887, 17.039], [-6.722, 1.41, 17.051], [-1.708, -0.333, 17.044], [-5.707, -3.802, 17.032], [-4.661, 7.148, 19.037], [-8.67, 3.671, 19.046], [-3.659, 1.927, 19.042], [-7.678, -1.535, 19.038], [-4.18, 4.656, 19.036], [-8.199, 1.178, 19.041], [-3.181, -0.564, 19.043], [-7.185, -4.028, 19.042], [-2.263, 6.319, 19.033], [-6.275, 2.839, 19.046], [-1.255, 1.096, 19.045], [-5.274, -2.371, 19.037], [-1.693, 3.722, 19.039], [-5.716, 0.242, 19.044], [-2.699, 8.932, 19.039], [-6.708, 5.465, 19.035], [-2.698, 4.88, 21.033], [-6.715, 1.405, 21.038], [-1.695, -0.335, 21.033], [-5.708, -3.807, 21.036], [-4.704, 3.14, 21.035], [-8.721, -0.333, 21.038], [-3.704, -2.073, 21.037], [-7.714, -5.545, 21.038], [-2.194, 2.276, 21.034], [-6.214, -1.202, 21.036], [-3.199, 7.485, 21.032], [-7.211, 4.015, 21.037], [-5.205, 5.747, 21.033], [-9.219, 2.274, 21.035], [-4.206, 0.534, 21.035], [-8.215, -2.937, 21.034], [-3.143, 3.44, 23.026], [-7.155, -0.03, 23.033], [-2.132, -1.77, 23.021], [-6.141, -5.243, 23.032], [-1.214, 5.104, 23.032], [-5.231, 1.633, 23.028], [-0.213, -0.107, 23.027], [-4.228, -3.596, 23.03], [-0.731, 2.622, 23.03], [-4.753, -0.862, 23.027], [-1.739, 7.828, 23.031], [-5.746, 4.341, 23.032], [-3.704, 6.039, 23.04], [-7.719, 2.573, 23.037], [-2.692, 0.828, 23.029], [-6.706, -2.649, 23.041], [-4.709, 3.13, 25.024], [-8.725, -0.335, 25.007], [-3.698, -2.082, 24.989], [-7.708, -5.548, 25.003], [-5.217, 5.734, 25.029], [-9.229, 2.282, 25.024], [-4.21, 0.531, 25.015], [-8.212, -2.933, 25.04], [-2.182, 2.281, 25.015], [-6.214, -1.198, 25.035], [-3.21, 7.486, 25.022], [-7.209, 4.025, 25.035], [-2.7, 4.858, 25.016], [-6.713, 1.398, 25.028], [-1.704, -0.338, 25.016], [-5.706, -3.811, 25.04]]}}], "notes_on_the_results": {"notes": ["in its cell the two crystals have mixed, so the interface isn't abrupt: the barrier there is that of the mixed layer found, and not of the contact's own crystal and face, and the interface energy includes the heat of that reaction, as far as this thin cell and short search let it go"]}, "run_times": ["structure search with the learned potential PET-MAD (250 atoms): 1,683 s on 16 vCPUs (AMD EPYC).", "r²SCAN relaxation in our DFT code (250 atoms): 227 s on 60 vCPUs (AMD EPYC).", "r²SCAN single point in our DFT code (250 atoms): 2,509 s on 60 vCPUs (AMD EPYC)."]}